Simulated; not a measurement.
{"formula": "Ti4AgIn", "space_group": "Cmmm", "property": "orbital make-up of the electronic states", "method": {"name": "r²SCAN, with Löwdin's projections of the states", "program": "our DFT code", "known_error": "In our tests on 61 crystals, our DFT code and VASP agreed within 0.05 eV on a centre and 1 point on a share nine times in ten, but another choice of orbitals often changes a share by 10 to 60% of itself, and typically moves a centre by 0.1 eV, or by 0.3 for an early metal's d and 0.7 for a metal's p."}, "notes": ["Our DFT code projects the states on free atoms' orbitals, made orthogonal by Löwdin's method, and our own script averages over energy, so counts and shares are approximate.", "A shell's centre is the mean energy of the middle 80% of its filled states, over all its element's atoms, and its marks are the means around their 10% and 90% points. Its count includes its share of the bonds, so a formally empty shell has one too.", "Energies are from the Fermi level, and states are counted down to −12 eV, or −17 for Ti 3d, In 5s and In 5p. A shell may have gaps between its marks, so its centre is a mean and needn't be a level. Weight in a distant band can pull a mark far out, and the centre too.", "Densities of states are of both spins, and are converged to about 5%, except beside narrow peaks and in dips. Those at the Fermi level are averaged over about 0.1 eV, so beside a steep edge they take in its tail.", "The rest of the states lies in shells that aren't named, such as most elements' outer s, or in no orbital, as between the atoms. Most metals' empty p shells aren't projected on, so their neighbours' counts and shares take in part of that weight.", "These states are calculated without spin–orbit coupling, which would split In 5p."], "values": {"filled_shells": {"Ti 3d": {"electrons_per_atom": 2.9, "centre_eV": -1.31, "lower_mark_eV": -2.8, "upper_mark_eV": -0.4}, "Ag 4d": {"electrons_per_atom": 9.7, "centre_eV": -5.32, "lower_mark_eV": -5.8, "upper_mark_eV": -4.4}, "In 5s": {"electrons_per_atom": 1.3, "centre_eV": -6.09, "lower_mark_eV": -8.0, "upper_mark_eV": -2.2}, "In 5p": {"electrons_per_atom": 2.7, "centre_eV": -2.73, "lower_mark_eV": -5.7, "upper_mark_eV": -0.5}}, "states_at_the_fermi_level_per_eV_per_atom": 0.58, "mean_states_per_eV_per_atom_in_ranges_from_the_fermi_level": {"−1.5 to 0 eV": 1.04, "−0.3 to 0 eV": 0.47, "0 to 0.3 eV": 0.69, "0 to 1.5 eV": 1.13}, "shares_at_the_fermi_level_percent": {"Ti 3d": 81, "In 5p": 10, "Ag 4d": 1, "the rest": 7}, "states_at_the_fermi_level_per_eV_per_atom_of_its_element": {"Ti 3d": 0.7, "Ag 4d": 0.051, "In 5s": 0.015, "In 5p": 0.35}}, "structure": {"cell": {"a": 3.997, "b": 13.355, "c": 3.995}, "sites": [["Ti", "4i", 0, 0.3238, 0], ["Ti", "4j", 0, 0.1752, 0.5], ["Ag", "2a", 0, 0, 0], ["In", "2c", 0.5, 0, 0.5]], "relaxed_in": "r²SCAN", "starting_structure": "a calculated one from the Alexandria database"}, "ground_state": {"method": "r²SCAN", "program": "our DFT code", "energy_above_hull_meV_per_atom": 6, "magnetic_order": "none"}, "notes_on_the_results": {"notes": ["Within 1.5 eV of the Fermi level the density of states, per eV and atom and averaged over about 0.1 eV, is highest (2.39) at the upper end of that range. Within 1.5 eV of the Fermi level it is lowest (0.42) at −0.15 eV."]}, "run_times": {"this_property": ["Our DFT code, r²SCAN single point with density of states (6 atoms, 9×9×9 k-mesh, 17×17×17 k-mesh for the density of states): 22 s on 16 vCPUs (AMD EPYC)."]}}